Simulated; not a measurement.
{"formula": "Sr2Ru3O10", "space_group": "P-1", "property": "phonon spectrum", "method": {"name": "harmonic phonons by finite displacements in r²SCAN", "program": "Our DFT code for the forces and phonopy 4.13 for the interpolation, with our own scripts for the force constants and sums", "known_error": "In our tests of r²SCAN, 11 of 136 crystals with a measured structure had an imaginary mode, and in 7 crystals whose lowest mode was at 20i to 73i cm⁻¹, VASP's lay within 9 cm⁻¹ of it."}, "notes": ["The force constants are from frozen waves at 8 distinct wavevectors, on a superlattice that is at least 11 Å across.", "The LO–TO splitting is from Born charges and ε∞ found by perturbation theory in our DFT code with PBEsol+U, on the crystal as relaxed in PBEsol+U, with a U of 3.5 eV on Ru, so the longitudinal modes and the highest frequency are less sure than the rest.", "The optical frequencies at Γ are without the shift of the longitudinal modes.", "The zone's boundary is listed only where a wave doubles the cell.", "The dispersion's lines are in the reciprocal axes of the conventional cell, and run from Γ up to the wave that doubles the primitive cell. A point with * is interpolated, which is least sure for the lowest branches, and can make a real mode imaginary. At ζ = 0 the longitudinal modes have their shift for that direction.", "A negative frequency is an imaginary one.", "Wavevectors q are in the reciprocal axes of the conventional cell.", "The remaining notes are on the crystal's structure and ground state.", "r²SCAN can choose the wrong magnetic order, or give one to a crystal that really has none."], "caution": "Some of these results are doubtful; see the notes after them.", "structure": {"cell": {"a": 5.873, "b": 6.189, "c": 6.404, "alpha": 75.55, "beta": 89.76, "gamma": 62.93}, "sites": [["Sr", "2i", 0.3212, 0.3408, 0.8521], ["Ru", "1a", 0, 0, 0], ["Ru", "2i", 0.2526, 0.9963, 0.5001], ["O", "2i", 0.111, 0.7606, 0.5565], ["O", "2i", 0.1432, 0.6638, 0.0792], ["O", "2i", 0.2589, 0.9995, 0.1971], ["O", "2i", 0.2712, 0.9742, 0.8085], ["O", "2i", 0.3811, 0.2419, 0.4622]], "relaxed_in": "r²SCAN", "starting_structure": "a calculated one from the Materials Project"}, "values": {"has_imaginary_modes": true, "most_imaginary_frequency_cm-1": -169, "most_imaginary_at": "q = (0, 0, 1/2)", "highest_frequency_cm-1": 768, "optical_frequencies_at_gamma_cm-1": [-121, -46, 55, 103, 108, 123, 134, 135, 148, 149, 169, 171, 178, 210, 237, 289, 295, 300, 318, 318, 340, 373, 384, 386, 395, 407, 453, 472, 486, 496, 510, 518, 554, 563, 568, 572, 607, 612, 667, 689, 719, 740], "highest_longitudinal_frequency_at_gamma_cm-1": 760, "frequencies_at_zone_boundary_cm-1": {"q = (0, 0, 1/2)": [-169, 42, 68, 73, 80, 85, 93, 99, 116, 139, 146, 163, 164, 170, 194, 200, 236, 257, 265, 286, 300, 309, 315, 324, 381, 385, 399, 399, 427, 429, 483, 488, 501, 510, 520, 562, 565, 577, 607, 616, 658, 672, 698, 721, 744], "q = (1/2, 0, 1/2)": [-159, 61, 70, 76, 77, 99, 106, 124, 126, 138, 149, 156, 160, 162, 187, 204, 225, 233, 250, 273, 307, 328, 333, 354, 377, 385, 404, 422, 441, 445, 461, 465, 493, 543, 546, 552, 570, 576, 614, 616, 652, 662, 663, 731, 742], "q = (1/2, 1/2, 1/2)": [-157, 52, 66, 79, 80, 94, 106, 115, 123, 142, 145, 155, 164, 168, 186, 204, 227, 232, 250, 271, 305, 327, 333, 353, 377, 387, 402, 425, 443, 447, 457, 463, 495, 542, 549, 550, 564, 576, 614, 618, 649, 658, 662, 741, 745], "q = (0, 1/2, 1/2)": [-144, 46, 51, 69, 93, 97, 99, 108, 113, 129, 137, 142, 151, 163, 191, 218, 228, 239, 264, 277, 301, 310, 312, 325, 374, 377, 401, 406, 423, 426, 487, 494, 502, 510, 510, 557, 579, 607, 608, 623, 651, 661, 668, 747, 761], "q = (0, 1/2, 0)": [-102, -57, 25, 46, 74, 84, 103, 105, 106, 130, 138, 141, 148, 164, 172, 210, 216, 240, 277, 289, 305, 322, 322, 336, 369, 374, 385, 403, 409, 447, 486, 488, 496, 498, 511, 558, 571, 573, 603, 607, 626, 668, 684, 742, 768], "q = (1/2, 1/2, 0)": [-79, 35, 39, 64, 83, 93, 103, 113, 126, 140, 159, 159, 173, 176, 180, 196, 209, 235, 257, 273, 293, 325, 352, 362, 376, 383, 413, 427, 435, 444, 457, 475, 536, 542, 546, 550, 556, 561, 594, 611, 613, 667, 673, 736, 748], "q = (1/2, 0, 0)": [-67, -55, 66, 72, 80, 99, 101, 124, 129, 136, 161, 166, 172, 175, 183, 197, 206, 235, 257, 268, 296, 325, 355, 360, 374, 382, 410, 426, 436, 448, 457, 476, 529, 542, 546, 549, 556, 569, 602, 611, 614, 667, 675, 733, 738]}, "dispersion_cm-1": {"(ζ, 0, 0)": {"ζ = 0": [-80, -45, 0, 0, 0, 55, 103, 111, 123, 135, 135, 148, 149, 171, 176, 182, 210, 237, 289, 295, 300, 318, 319, 373, 383, 386, 394, 407, 453, 472, 484, 488, 510, 517, 527, 555, 563, 572, 607, 607, 612, 668, 689, 724, 740], "ζ = 1/4*": [-67, -53, 38, 54, 59, 88, 98, 115, 130, 141, 147, 152, 162, 166, 183, 188, 209, 236, 274, 283, 299, 309, 346, 368, 374, 389, 399, 411, 446, 448, 478, 493, 518, 526, 537, 552, 554, 572, 605, 609, 614, 670, 682, 728, 740], "ζ = 1/2": [-67, -55, 66, 72, 80, 99, 101, 124, 129, 136, 161, 166, 172, 175, 183, 197, 206, 235, 257, 268, 296, 325, 355, 360, 374, 382, 410, 426, 436, 448, 457, 476, 529, 542, 546, 549, 556, 569, 602, 611, 614, 667, 675, 733, 738]}, "(0, ζ, 0)": {"ζ = 0": [-121, -46, 0, 0, 0, 55, 103, 108, 123, 135, 139, 149, 152, 169, 171, 201, 210, 237, 289, 295, 300, 318, 318, 340, 373, 386, 387, 396, 407, 453, 472, 487, 497, 510, 518, 556, 563, 571, 595, 607, 612, 667, 689, 740, 759], "ζ = 1/4*": [-108, -44, 11, 50, 57, 63, 91, 109, 124, 125, 141, 146, 147, 167, 172, 210, 211, 239, 283, 292, 301, 319, 321, 339, 370, 379, 385, 400, 408, 448, 477, 488, 497, 509, 511, 557, 567, 573, 600, 607, 618, 668, 686, 740, 765], "ζ = 1/2": [-102, -57, 25, 46, 74, 84, 103, 105, 106, 130, 138, 141, 148, 164, 172, 210, 216, 240, 277, 289, 305, 322, 322, 336, 369, 374, 385, 403, 409, 447, 486, 488, 496, 498, 511, 558, 571, 573, 603, 607, 626, 668, 684, 742, 768]}, "(0, 0, ζ)": {"ζ = 0": [-121, 0, 0, 0, 55, 55, 103, 108, 123, 135, 145, 149, 168, 171, 173, 208, 210, 273, 289, 295, 300, 318, 318, 340, 373, 385, 386, 401, 407, 453, 472, 490, 499, 510, 519, 563, 567, 572, 607, 612, 666, 683, 689, 719, 740], "ζ = 1/4*": [-146, 26, 42, 50, 68, 84, 100, 110, 118, 123, 152, 157, 162, 168, 179, 208, 225, 270, 275, 290, 299, 311, 320, 327, 378, 388, 395, 403, 405, 445, 476, 491, 501, 510, 520, 561, 568, 574, 605, 615, 662, 678, 695, 720, 743], "ζ = 1/2": [-169, 42, 68, 73, 80, 85, 93, 99, 116, 139, 146, 163, 164, 170, 194, 200, 236, 257, 265, 286, 300, 309, 315, 324, 381, 385, 399, 399, 427, 429, 483, 488, 501, 510, 520, 562, 565, 577, 607, 616, 658, 672, 698, 721, 744]}}, "density_of_states": {"bin_width_cm-1": 40, "percent_of_modes": [1, 6, 7, 10, 7, 5, 3, 6, 4, 7, 6, 5, 5, 6, 4, 5, 5, 1, 4, 0], "percent_imaginary": 2.7}, "mean_frequency_cm-1": null, "zero_point_energy_meV_per_atom": null, "vibrational_entropy_J_per_K_mol_atoms": null, "isochoric_heat_capacity_J_per_K_mol_atoms": null}, "ground_state": {"method": "r²SCAN", "program": "our DFT code", "energy_above_hull_meV_per_atom": 80, "magnetic_order": "antiferromagnetic"}, "notes_on_the_results": {"notes": ["There are imaginary modes at 8 of the 8 wavevectors that were calculated. The lowest calculated mode is 169i cm⁻¹ at q = (0, 0, 1/2). It has 72% of its kinetic energy on O and 26% on Ru, and moves the atoms mostly along a. O moves furthest. So the crystal would distort at 0 K, unless zero-point motion prevents it. Heat can make such a structure stable, which harmonic phonons can't show.", "The sums over the modes don't count as values, since they need every mode to be real. With every imaginary mode, which is 2.7% of all, taken as a real one of the same size, the sums over the zone give a mean frequency of 346 cm⁻¹, a zero-point energy of 64.3 meV per atom, and at 298 K an entropy of 21.8 and a heat capacity of 19.2 J/(K·mol of atoms). The lowest gap in the spectrum runs from 698 to 719 cm⁻¹.", "The forces are those of its calculated antiferromagnetic order at 0 K.", "The remaining notes are on the crystal's structure and ground state.", "The crystal's relaxation began in space group C2/m with 15 atoms in the primitive cell, and didn't keep that symmetry.", "Without a U, the gap in r²SCAN of a compound with moments on an open d shell can be several times too narrow.", "The ground state leaves out spin–orbit coupling, which is strong on Ru, and can change or remove the moments, and with them the order and any gap."]}, "run_times": {"this_property": ["Our DFT code, r²SCAN single point, 217 runs (spin-polarised): from 2.4 min (30 atoms, 192 k-points) to 29 min (60 atoms, 96 k-points) on 16 vCPUs, summing to 25 h.", "Our DFT code, PBEsol+U single point, 4 runs (30 atoms, spin-polarised): from 20 s (24 k-points) to 41 s (144 k-points) on 16 vCPUs, summing to 1.8 min.", "Our DFT code, PBEsol+U search for the lowest filling of the orbitals (30 atoms, 8 k-points, spin-polarised, light settings): 9.3 min on 4 vCPUs (Intel Xeon).", "Our DFT code, PBEsol+U relaxation (30 atoms, 60 k-points, spin-polarised, 8 steps): 42 s on 16 vCPUs (AMD EPYC).", "Our DFT code, PBEsol+U single point with band energies, 2 runs (30 atoms, 100 k-points, spin-polarised): 43 s (bands at 91 k-points) and 59 s (bands at 198 k-points) on 16 vCPUs (AMD EPYC).", "Our DFT code, PBEsol+U DFPT permittivity and Born charges with their ground state (30 atoms, 100 k-points, 240-point k-mesh for the field's response in a reduced basis, spin-polarised): 12 min on 32 vCPUs (AMD EPYC).", "phonopy, phonon spectrum and thermal properties from given force constants (15 atoms): 9 s on 4 vCPUs (AMD EPYC).", "phonopy, phonon density of states from given force constants (15 atoms): 4 s on 4 vCPUs (AMD EPYC).", "phonopy, phonon dispersion from given force constants (15 atoms): 1 s on 4 vCPUs (AMD EPYC).", "Together these used 413 vCPU-hours."]}}